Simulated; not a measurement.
{"series": "Quadrupole couplings: pairs of H in oxygen vacancies in amorphous In–Ga–Zn oxides in which Zn is 1/6 of the cations", "what_changes": "how much of the rest is Ga, in place of In, and the rate of cooling where the members' names differ in it", "about": "These values are gathered from the members' own records, and the series may have further members that aren't given here. A pair of members is compared in the methods that have both. The methods disagree on it if two put it in opposite orders, each by more than any stated margin, and it's otherwise too close to tell if one is within that margin. Signs are counted likewise. A percentage is null where the mean size is within the margin. Agreement between methods doesn't show that they're right.", "quantities": [{"quantity": "the mean over a film of the size of ²H's C_Q at a hydroxyl's H at charge +2, in MHz", "methods_and_checks": ["Plane-wave PAW DFT in VASP 6.6.1, with the potentials In_d, Ga_d_GW, Zn, O and H, at 450 eV, in a periodic amorphous cell of about 72 metal atoms, made self-consistent at the one k-point (¼, ¼, ¼). Each run begins with a rough one in PBEsol, which in a charged cell gives a BRMIX warning, as it starts from neutral atoms. Every run is a single point at a structure that r²SCAN relaxed in our DFT code, in a cell that a learned potential had quenched. A defect's structure is a minimum from a search about one site. It needn't be the lowest there, nor its charge the stable one. The cell has one defect for about 100 O, and a uniform background cancels any charge. Its O are matched to the perfect film's by the least movement, which also names any vacant site, and a distance from the defect is from the nearest of that site and its H. r²SCAN and LAK are meta-GGAs, and HSE06 is a screened hybrid. A quadrupole coupling, as NMR sees it, is C_Q = eQV_zz/h, where V_zz is the largest principal value in size of the electric field gradient at the nucleus, with the atoms at rest and no spin. η is that tensor's asymmetry, from 0 to 1, and near 1 the sign of C_Q means little. Q is 2.85783 for ²H, −25.58 for ¹⁷O, 772 for ¹¹⁵In, 107 for ⁷¹Ga and 122 for ⁶⁷Zn, in mb (Pyykkö, Mol. Phys. 116, 1328, 2018), the last good to 8%. The cores are frozen, so their polarisation is left out. The atoms described are any H, any hydroxyl's O, the nearest metal to any H on metal and, where electrons are trapped, the nearby metal or pair of metals whose spheres gain most s electrons in r²SCAN. Beside an H, those must also match the metals that hold the electrons in our DFT code. If that leaves no O or no metal, the most changed one is added, which is that within 4 Å whose 1s level the defect moves most, up or down. In, Ga and Zn count as bonded to O within 2.65, 2.35 and 2.5 Å, and to H within 2.45, 2.2 and 2.25, and H to O within 1.3. Against PySCF's r²SCAN with all electrons in 11 small molecules, the gradients at In, Ga and Zn were on average 10 to 12% too small with the usual potentials, and 2 to 4% with semicore ones, which free the next s and p shells. With either they were about 4% too small at O, and 3% too large at H. In four cells of amorphous InGaZnO₄, semicore potentials raised In's by 10%, Ga's by 9% and Zn's by 4%. No value here is corrected for that. In five defects' cells with the usual potentials, a cutoff of 600 eV or four k-points moved an element's in r²SCAN by under 1% on average. No larger cell was tried, and no second code has repeated a film. Against seven measured couplings of Zn, Ga and O in crystalline oxides and hydroxides, r²SCAN's median miss was 20%, which misses our bar of 15%, LAK's 20% and HSE06's 18%. r²SCAN's were 20 to 26% too small at three Ga, 43% at the one Zn, and up to 17% too large at three O. With semicore potentials, which we tried afterwards, its median miss was 18%. We found none at In or H, or in a film. Sites with no such form, which can be most of them, give no value. Two sites that lead to one form count once, and a quantity is over those that have it in all its methods. The methods share their atoms, so they can agree on a difference that is only the sample's scatter."], "members": [{"member": "In:Ga:Zn = 5:0:1, cooled at 30 K/ps", "note": "Over 7 values, with a standard error of about 0.021. In 1, the form leaves a lasting rearrangement of the film.", "r²SCAN": 0.241, "LAK": 0.24, "HSE06": 0.243}, {"member": "In:Ga:Zn = 4:1:1, cooled at 10 K/ps", "note": "Over 7 values, with a standard error of about 0.019. In 1, the form leaves a lasting rearrangement of the film. In 1, the form relaxes to another structure in HSE06.", "r²SCAN": 0.234, "LAK": 0.233, "HSE06": 0.235}, {"member": "In:Ga:Zn = 3:2:1, cooled at 10 K/ps", "note": "Over 8 values, with a standard error of about 0.025.", "r²SCAN": 0.225, "LAK": 0.223, "HSE06": 0.225}, {"member": "In:Ga:Zn = 2:3:1, cooled at 10 K/ps", "note": "Over 8 values, with a standard error of about 0.009. In 1, the form leaves a lasting rearrangement of the film.", "r²SCAN": 0.263, "LAK": 0.263, "HSE06": 0.265}, {"member": "In:Ga:Zn = 1:4:1, cooled at 10 K/ps", "note": "Over 9 values, with a standard error of about 0.011. In 1, the form lies over another that a wider search found at its site. In 1, the form leaves a lasting rearrangement of the film. In 1, the form relaxes to another structure in HSE06.", "r²SCAN": 0.234, "LAK": 0.233, "HSE06": 0.235}, {"member": "In:Ga:Zn = 0:5:1, cooled at 10 K/ps", "note": "Over 8 values, with a standard error of about 0.024.", "r²SCAN": 0.21, "LAK": 0.209, "HSE06": 0.21}], "agreement": {"margin": 0.035, "all methods": {"on_each_member's_sign": {"agree": 6, "disagree": 0}, "on_each_pair's_order": {"agree": 2, "disagree": 0, "too_close_to_tell": 13}}, "LAK against r²SCAN": {"on_each_member's_sign": {"agree": 6, "disagree": 0}, "on_each_pair's_order": {"agree": 2, "disagree": 0, "too_close_to_tell": 13}, "mean_difference": -0.001, "mean_absolute_difference_as_percent_of_the_mean_size": 0.4, "mean_absolute_difference_in_changes_between_members_as_percent_of_their_mean_size": null}, "HSE06 against r²SCAN": {"on_each_member's_sign": {"agree": 6, "disagree": 0}, "on_each_pair's_order": {"agree": 2, "disagree": 0, "too_close_to_tell": 13}, "mean_difference": 0.001, "mean_absolute_difference_as_percent_of_the_mean_size": 0.4, "mean_absolute_difference_in_changes_between_members_as_percent_of_their_mean_size": null}}}, {"quantity": "the mean over a film of the size of ²H's C_Q at an H on metal at charge +2, in MHz", "methods_and_checks": ["Plane-wave PAW DFT in VASP 6.6.1, with the potentials In_d, Ga_d_GW, Zn, O and H, at 450 eV, in a periodic amorphous cell of about 72 metal atoms, made self-consistent at the one k-point (¼, ¼, ¼). Each run begins with a rough one in PBEsol, which in a charged cell gives a BRMIX warning, as it starts from neutral atoms. Every run is a single point at a structure that r²SCAN relaxed in our DFT code, in a cell that a learned potential had quenched. A defect's structure is a minimum from a search about one site. It needn't be the lowest there, nor its charge the stable one. The cell has one defect for about 100 O, and a uniform background cancels any charge. Its O are matched to the perfect film's by the least movement, which also names any vacant site, and a distance from the defect is from the nearest of that site and its H. r²SCAN and LAK are meta-GGAs, and HSE06 is a screened hybrid. A quadrupole coupling, as NMR sees it, is C_Q = eQV_zz/h, where V_zz is the largest principal value in size of the electric field gradient at the nucleus, with the atoms at rest and no spin. η is that tensor's asymmetry, from 0 to 1, and near 1 the sign of C_Q means little. Q is 2.85783 for ²H, −25.58 for ¹⁷O, 772 for ¹¹⁵In, 107 for ⁷¹Ga and 122 for ⁶⁷Zn, in mb (Pyykkö, Mol. Phys. 116, 1328, 2018), the last good to 8%. The cores are frozen, so their polarisation is left out. The atoms described are any H, any hydroxyl's O, the nearest metal to any H on metal and, where electrons are trapped, the nearby metal or pair of metals whose spheres gain most s electrons in r²SCAN. Beside an H, those must also match the metals that hold the electrons in our DFT code. If that leaves no O or no metal, the most changed one is added, which is that within 4 Å whose 1s level the defect moves most, up or down. In, Ga and Zn count as bonded to O within 2.65, 2.35 and 2.5 Å, and to H within 2.45, 2.2 and 2.25, and H to O within 1.3. Against PySCF's r²SCAN with all electrons in 11 small molecules, the gradients at In, Ga and Zn were on average 10 to 12% too small with the usual potentials, and 2 to 4% with semicore ones, which free the next s and p shells. With either they were about 4% too small at O, and 3% too large at H. In four cells of amorphous InGaZnO₄, semicore potentials raised In's by 10%, Ga's by 9% and Zn's by 4%. No value here is corrected for that. In five defects' cells with the usual potentials, a cutoff of 600 eV or four k-points moved an element's in r²SCAN by under 1% on average. No larger cell was tried, and no second code has repeated a film. Against seven measured couplings of Zn, Ga and O in crystalline oxides and hydroxides, r²SCAN's median miss was 20%, which misses our bar of 15%, LAK's 20% and HSE06's 18%. r²SCAN's were 20 to 26% too small at three Ga, 43% at the one Zn, and up to 17% too large at three O. With semicore potentials, which we tried afterwards, its median miss was 18%. We found none at In or H, or in a film. Sites with no such form, which can be most of them, give no value. Two sites that lead to one form count once, and a quantity is over those that have it in all its methods. The methods share their atoms, so they can agree on a difference that is only the sample's scatter."], "members": [{"member": "In:Ga:Zn = 5:0:1, cooled at 30 K/ps", "note": "Over 7 values, with a standard error of about 0.004. In 1, the form leaves a lasting rearrangement of the film.", "r²SCAN": 0.052, "LAK": 0.054, "HSE06": 0.054}, {"member": "In:Ga:Zn = 4:1:1, cooled at 10 K/ps", "note": "Over 7 values, with a standard error of about 0.004. In 1, the form leaves a lasting rearrangement of the film. In 1, the form relaxes to another structure in HSE06.", "r²SCAN": 0.029, "LAK": 0.031, "HSE06": 0.03}, {"member": "In:Ga:Zn = 3:2:1, cooled at 10 K/ps", "note": "Over 8 values, with a standard error of about 0.007.", "r²SCAN": 0.064, "LAK": 0.066, "HSE06": 0.065}, {"member": "In:Ga:Zn = 2:3:1, cooled at 10 K/ps", "note": "Over 8 values, with a standard error of about 0.005. In 1, the form leaves a lasting rearrangement of the film.", "r²SCAN": 0.074, "LAK": 0.077, "HSE06": 0.076}, {"member": "In:Ga:Zn = 1:4:1, cooled at 10 K/ps", "note": "Over 9 values, with a standard error of about 0.006. In 1, the form lies over another that a wider search found at its site. In 1, the form leaves a lasting rearrangement of the film. In 1, the form relaxes to another structure in HSE06.", "r²SCAN": 0.071, "LAK": 0.073, "HSE06": 0.073}, {"member": "In:Ga:Zn = 0:5:1, cooled at 10 K/ps", "note": "Over 8 values, with a standard error of about 0.005.", "r²SCAN": 0.085, "LAK": 0.088, "HSE06": 0.086}], "agreement": {"margin": 0.01, "all methods": {"on_each_member's_sign": {"agree": 6, "disagree": 0}, "on_each_pair's_order": {"agree": 11, "disagree": 0, "too_close_to_tell": 4}}, "LAK against r²SCAN": {"on_each_member's_sign": {"agree": 6, "disagree": 0}, "on_each_pair's_order": {"agree": 12, "disagree": 0, "too_close_to_tell": 3}, "mean_difference": 0.00233, "mean_absolute_difference_as_percent_of_the_mean_size": 3.7, "mean_absolute_difference_in_changes_between_members_as_percent_of_their_mean_size": 2.3}, "HSE06 against r²SCAN": {"on_each_member's_sign": {"agree": 6, "disagree": 0}, "on_each_pair's_order": {"agree": 11, "disagree": 0, "too_close_to_tell": 4}, "mean_difference": 0.0015, "mean_absolute_difference_as_percent_of_the_mean_size": 2.4, "mean_absolute_difference_in_changes_between_members_as_percent_of_their_mean_size": 2.5}}}, {"quantity": "the mean over a film of the size of ²H's C_Q at an H on metal at charge 0, in MHz", "methods_and_checks": ["Plane-wave PAW DFT in VASP 6.6.1, with the potentials In_d, Ga_d_GW, Zn, O and H, at 450 eV, in a periodic amorphous cell of about 72 metal atoms, made self-consistent at the one k-point (¼, ¼, ¼). Each run begins with a rough one in PBEsol, which in a charged cell gives a BRMIX warning, as it starts from neutral atoms. Every run is a single point at a structure that r²SCAN relaxed in our DFT code, in a cell that a learned potential had quenched. A defect's structure is a minimum from a search about one site. It needn't be the lowest there, nor its charge the stable one. The cell has one defect for about 100 O, and a uniform background cancels any charge. Its O are matched to the perfect film's by the least movement, which also names any vacant site, and a distance from the defect is from the nearest of that site and its H. r²SCAN and LAK are meta-GGAs, and HSE06 is a screened hybrid. A quadrupole coupling, as NMR sees it, is C_Q = eQV_zz/h, where V_zz is the largest principal value in size of the electric field gradient at the nucleus, with the atoms at rest and no spin. η is that tensor's asymmetry, from 0 to 1, and near 1 the sign of C_Q means little. Q is 2.85783 for ²H, −25.58 for ¹⁷O, 772 for ¹¹⁵In, 107 for ⁷¹Ga and 122 for ⁶⁷Zn, in mb (Pyykkö, Mol. Phys. 116, 1328, 2018), the last good to 8%. The cores are frozen, so their polarisation is left out. The atoms described are any H, any hydroxyl's O, the nearest metal to any H on metal and, where electrons are trapped, the nearby metal or pair of metals whose spheres gain most s electrons in r²SCAN. Beside an H, those must also match the metals that hold the electrons in our DFT code. If that leaves no O or no metal, the most changed one is added, which is that within 4 Å whose 1s level the defect moves most, up or down. In, Ga and Zn count as bonded to O within 2.65, 2.35 and 2.5 Å, and to H within 2.45, 2.2 and 2.25, and H to O within 1.3. Against PySCF's r²SCAN with all electrons in 11 small molecules, the gradients at In, Ga and Zn were on average 10 to 12% too small with the usual potentials, and 2 to 4% with semicore ones, which free the next s and p shells. With either they were about 4% too small at O, and 3% too large at H. In four cells of amorphous InGaZnO₄, semicore potentials raised In's by 10%, Ga's by 9% and Zn's by 4%. No value here is corrected for that. In five defects' cells with the usual potentials, a cutoff of 600 eV or four k-points moved an element's in r²SCAN by under 1% on average. No larger cell was tried, and no second code has repeated a film. Against seven measured couplings of Zn, Ga and O in crystalline oxides and hydroxides, r²SCAN's median miss was 20%, which misses our bar of 15%, LAK's 20% and HSE06's 18%. r²SCAN's were 20 to 26% too small at three Ga, 43% at the one Zn, and up to 17% too large at three O. With semicore potentials, which we tried afterwards, its median miss was 18%. We found none at In or H, or in a film. Sites with no such form, which can be most of them, give no value. Two sites that lead to one form count once, and a quantity is over those that have it in all its methods. The methods share their atoms, so they can agree on a difference that is only the sample's scatter."], "members": [{"member": "In:Ga:Zn = 5:0:1, cooled at 30 K/ps", "note": "Over 16 values, with a standard error of about 0.004. In 2, the form relaxes to another structure in HSE06. In 4, the form leaves a lasting rearrangement of the film.", "r²SCAN": 0.051, "LAK": 0.053, "HSE06": 0.052}, {"member": "In:Ga:Zn = 4:1:1, cooled at 10 K/ps", "note": "Over 14 values, with a standard error of about 0.005. In 4, the form leaves a lasting rearrangement of the film.", "r²SCAN": 0.051, "LAK": 0.053, "HSE06": 0.053}, {"member": "In:Ga:Zn = 3:2:1, cooled at 10 K/ps", "note": "Over 16 values, with a standard error of about 0.004. In 4, the form leaves a lasting rearrangement of the film.", "r²SCAN": 0.072, "LAK": 0.074, "HSE06": 0.073}, {"member": "In:Ga:Zn = 2:3:1, cooled at 10 K/ps", "note": "Over 16 values, with a standard error of about 0.005. In 2, the form leaves a lasting rearrangement of the film.", "r²SCAN": 0.073, "LAK": 0.077, "HSE06": 0.075}, {"member": "In:Ga:Zn = 1:4:1, cooled at 10 K/ps", "note": "Over 16 values, with a standard error of about 0.004. In 6, the form leaves a lasting rearrangement of the film.", "r²SCAN": 0.07, "LAK": 0.072, "HSE06": 0.071}, {"member": "In:Ga:Zn = 0:5:1, cooled at 10 K/ps", "note": "Over 16 values, with a standard error of about 0.005. In 2, the form leaves a lasting rearrangement of the film.", "r²SCAN": 0.075, "LAK": 0.078, "HSE06": 0.077}], "agreement": {"margin": 0.007, "all methods": {"on_each_member's_sign": {"agree": 6, "disagree": 0}, "on_each_pair's_order": {"agree": 8, "disagree": 0, "too_close_to_tell": 7}}, "LAK against r²SCAN": {"on_each_member's_sign": {"agree": 6, "disagree": 0}, "on_each_pair's_order": {"agree": 8, "disagree": 0, "too_close_to_tell": 7}, "mean_difference": 0.0025, "mean_absolute_difference_as_percent_of_the_mean_size": 3.8, "mean_absolute_difference_in_changes_between_members_as_percent_of_their_mean_size": 6.9}, "HSE06 against r²SCAN": {"on_each_member's_sign": {"agree": 6, "disagree": 0}, "on_each_pair's_order": {"agree": 8, "disagree": 0, "too_close_to_tell": 7}, "mean_difference": 0.0015, "mean_absolute_difference_as_percent_of_the_mean_size": 2.3, "mean_absolute_difference_in_changes_between_members_as_percent_of_their_mean_size": 4.8}}}, {"quantity": "the mean over a film of the size of ¹¹⁵In's C_Q at the nearest metal to an H on metal at charge +2, in MHz", "methods_and_checks": ["Plane-wave PAW DFT in VASP 6.6.1, with the potentials In_d, Ga_d_GW, Zn, O and H, at 450 eV, in a periodic amorphous cell of about 72 metal atoms, made self-consistent at the one k-point (¼, ¼, ¼). Each run begins with a rough one in PBEsol, which in a charged cell gives a BRMIX warning, as it starts from neutral atoms. Every run is a single point at a structure that r²SCAN relaxed in our DFT code, in a cell that a learned potential had quenched. A defect's structure is a minimum from a search about one site. It needn't be the lowest there, nor its charge the stable one. The cell has one defect for about 100 O, and a uniform background cancels any charge. Its O are matched to the perfect film's by the least movement, which also names any vacant site, and a distance from the defect is from the nearest of that site and its H. r²SCAN and LAK are meta-GGAs, and HSE06 is a screened hybrid. A quadrupole coupling, as NMR sees it, is C_Q = eQV_zz/h, where V_zz is the largest principal value in size of the electric field gradient at the nucleus, with the atoms at rest and no spin. η is that tensor's asymmetry, from 0 to 1, and near 1 the sign of C_Q means little. Q is 2.85783 for ²H, −25.58 for ¹⁷O, 772 for ¹¹⁵In, 107 for ⁷¹Ga and 122 for ⁶⁷Zn, in mb (Pyykkö, Mol. Phys. 116, 1328, 2018), the last good to 8%. The cores are frozen, so their polarisation is left out. The atoms described are any H, any hydroxyl's O, the nearest metal to any H on metal and, where electrons are trapped, the nearby metal or pair of metals whose spheres gain most s electrons in r²SCAN. Beside an H, those must also match the metals that hold the electrons in our DFT code. If that leaves no O or no metal, the most changed one is added, which is that within 4 Å whose 1s level the defect moves most, up or down. In, Ga and Zn count as bonded to O within 2.65, 2.35 and 2.5 Å, and to H within 2.45, 2.2 and 2.25, and H to O within 1.3. Against PySCF's r²SCAN with all electrons in 11 small molecules, the gradients at In, Ga and Zn were on average 10 to 12% too small with the usual potentials, and 2 to 4% with semicore ones, which free the next s and p shells. With either they were about 4% too small at O, and 3% too large at H. In four cells of amorphous InGaZnO₄, semicore potentials raised In's by 10%, Ga's by 9% and Zn's by 4%. No value here is corrected for that. In five defects' cells with the usual potentials, a cutoff of 600 eV or four k-points moved an element's in r²SCAN by under 1% on average. No larger cell was tried, and no second code has repeated a film. Against seven measured couplings of Zn, Ga and O in crystalline oxides and hydroxides, r²SCAN's median miss was 20%, which misses our bar of 15%, LAK's 20% and HSE06's 18%. r²SCAN's were 20 to 26% too small at three Ga, 43% at the one Zn, and up to 17% too large at three O. With semicore potentials, which we tried afterwards, its median miss was 18%. We found none at In or H, or in a film. Sites with no such form, which can be most of them, give no value. Two sites that lead to one form count once, and a quantity is over those that have it in all its methods. The methods share their atoms, so they can agree on a difference that is only the sample's scatter."], "members": [{"member": "In:Ga:Zn = 5:0:1, cooled at 30 K/ps", "note": "Over 4 values, with a standard error of about 37. In 1, the form leaves a lasting rearrangement of the film.", "r²SCAN": 170.0, "LAK": 168.0, "HSE06": 179.0}, {"member": "In:Ga:Zn = 4:1:1, cooled at 10 K/ps", "note": "Over 6 values, with a standard error of about 36. In 1, the form leaves a lasting rearrangement of the film. In 1, the form relaxes to another structure in HSE06.", "r²SCAN": 179.0, "LAK": 177.0, "HSE06": 189.0}], "agreement": {"margin": 53.0, "all methods": {"on_each_member's_sign": {"agree": 2, "disagree": 0}, "on_each_pair's_order": {"agree": 0, "disagree": 0, "too_close_to_tell": 1}}, "LAK against r²SCAN": {"on_each_member's_sign": {"agree": 2, "disagree": 0}, "on_each_pair's_order": {"agree": 0, "disagree": 0, "too_close_to_tell": 1}, "mean_difference": -2.0, "mean_absolute_difference_as_percent_of_the_mean_size": 1.1, "mean_absolute_difference_in_changes_between_members_as_percent_of_their_mean_size": null}, "HSE06 against r²SCAN": {"on_each_member's_sign": {"agree": 2, "disagree": 0}, "on_each_pair's_order": {"agree": 0, "disagree": 0, "too_close_to_tell": 1}, "mean_difference": 9.5, "mean_absolute_difference_as_percent_of_the_mean_size": 5.4, "mean_absolute_difference_in_changes_between_members_as_percent_of_their_mean_size": null}}}, {"quantity": "the mean over a film of the size of ¹¹⁵In's C_Q at the nearest metal to an H on metal at charge 0, in MHz", "methods_and_checks": ["Plane-wave PAW DFT in VASP 6.6.1, with the potentials In_d, Ga_d_GW, Zn, O and H, at 450 eV, in a periodic amorphous cell of about 72 metal atoms, made self-consistent at the one k-point (¼, ¼, ¼). Each run begins with a rough one in PBEsol, which in a charged cell gives a BRMIX warning, as it starts from neutral atoms. Every run is a single point at a structure that r²SCAN relaxed in our DFT code, in a cell that a learned potential had quenched. A defect's structure is a minimum from a search about one site. It needn't be the lowest there, nor its charge the stable one. The cell has one defect for about 100 O, and a uniform background cancels any charge. Its O are matched to the perfect film's by the least movement, which also names any vacant site, and a distance from the defect is from the nearest of that site and its H. r²SCAN and LAK are meta-GGAs, and HSE06 is a screened hybrid. A quadrupole coupling, as NMR sees it, is C_Q = eQV_zz/h, where V_zz is the largest principal value in size of the electric field gradient at the nucleus, with the atoms at rest and no spin. η is that tensor's asymmetry, from 0 to 1, and near 1 the sign of C_Q means little. Q is 2.85783 for ²H, −25.58 for ¹⁷O, 772 for ¹¹⁵In, 107 for ⁷¹Ga and 122 for ⁶⁷Zn, in mb (Pyykkö, Mol. Phys. 116, 1328, 2018), the last good to 8%. The cores are frozen, so their polarisation is left out. The atoms described are any H, any hydroxyl's O, the nearest metal to any H on metal and, where electrons are trapped, the nearby metal or pair of metals whose spheres gain most s electrons in r²SCAN. Beside an H, those must also match the metals that hold the electrons in our DFT code. If that leaves no O or no metal, the most changed one is added, which is that within 4 Å whose 1s level the defect moves most, up or down. In, Ga and Zn count as bonded to O within 2.65, 2.35 and 2.5 Å, and to H within 2.45, 2.2 and 2.25, and H to O within 1.3. Against PySCF's r²SCAN with all electrons in 11 small molecules, the gradients at In, Ga and Zn were on average 10 to 12% too small with the usual potentials, and 2 to 4% with semicore ones, which free the next s and p shells. With either they were about 4% too small at O, and 3% too large at H. In four cells of amorphous InGaZnO₄, semicore potentials raised In's by 10%, Ga's by 9% and Zn's by 4%. No value here is corrected for that. In five defects' cells with the usual potentials, a cutoff of 600 eV or four k-points moved an element's in r²SCAN by under 1% on average. No larger cell was tried, and no second code has repeated a film. Against seven measured couplings of Zn, Ga and O in crystalline oxides and hydroxides, r²SCAN's median miss was 20%, which misses our bar of 15%, LAK's 20% and HSE06's 18%. r²SCAN's were 20 to 26% too small at three Ga, 43% at the one Zn, and up to 17% too large at three O. With semicore potentials, which we tried afterwards, its median miss was 18%. We found none at In or H, or in a film. Sites with no such form, which can be most of them, give no value. Two sites that lead to one form count once, and a quantity is over those that have it in all its methods. The methods share their atoms, so they can agree on a difference that is only the sample's scatter."], "members": [{"member": "In:Ga:Zn = 5:0:1, cooled at 30 K/ps", "note": "Over 12 values, with a standard error of about 24. In 1, the form relaxes to another structure in HSE06. In 3, the form leaves a lasting rearrangement of the film.", "r²SCAN": 258.0, "LAK": 256.0, "HSE06": 271.0}, {"member": "In:Ga:Zn = 4:1:1, cooled at 10 K/ps", "note": "Over 10 values, with a standard error of about 21. In 4, the form leaves a lasting rearrangement of the film.", "r²SCAN": 225.0, "LAK": 223.0, "HSE06": 235.0}, {"member": "In:Ga:Zn = 3:2:1, cooled at 10 K/ps", "note": "Over 6 values, with a standard error of about 55.", "r²SCAN": 295.0, "LAK": 293.0, "HSE06": 308.0}, {"member": "In:Ga:Zn = 2:3:1, cooled at 10 K/ps", "note": "Over 5 values, with a standard error of about 30. In 1, the form leaves a lasting rearrangement of the film.", "r²SCAN": 236.0, "LAK": 233.0, "HSE06": 247.0}], "agreement": {"margin": 78.0, "all methods": {"on_each_member's_sign": {"agree": 4, "disagree": 0}, "on_each_pair's_order": {"agree": 0, "disagree": 0, "too_close_to_tell": 6}}, "LAK against r²SCAN": {"on_each_member's_sign": {"agree": 4, "disagree": 0}, "on_each_pair's_order": {"agree": 0, "disagree": 0, "too_close_to_tell": 6}, "mean_difference": -2.25, "mean_absolute_difference_as_percent_of_the_mean_size": 0.9, "mean_absolute_difference_in_changes_between_members_as_percent_of_their_mean_size": null}, "HSE06 against r²SCAN": {"on_each_member's_sign": {"agree": 4, "disagree": 0}, "on_each_pair's_order": {"agree": 0, "disagree": 0, "too_close_to_tell": 6}, "mean_difference": 11.8, "mean_absolute_difference_as_percent_of_the_mean_size": 4.6, "mean_absolute_difference_in_changes_between_members_as_percent_of_their_mean_size": null}}}, {"quantity": "the mean over a film of the size of ¹⁷O's C_Q at a hydroxyl's O at charge +2, in MHz", "methods_and_checks": ["Plane-wave PAW DFT in VASP 6.6.1, with the potentials In_d, Ga_d_GW, Zn, O and H, at 450 eV, in a periodic amorphous cell of about 72 metal atoms, made self-consistent at the one k-point (¼, ¼, ¼). Each run begins with a rough one in PBEsol, which in a charged cell gives a BRMIX warning, as it starts from neutral atoms. Every run is a single point at a structure that r²SCAN relaxed in our DFT code, in a cell that a learned potential had quenched. A defect's structure is a minimum from a search about one site. It needn't be the lowest there, nor its charge the stable one. The cell has one defect for about 100 O, and a uniform background cancels any charge. Its O are matched to the perfect film's by the least movement, which also names any vacant site, and a distance from the defect is from the nearest of that site and its H. r²SCAN and LAK are meta-GGAs, and HSE06 is a screened hybrid. A quadrupole coupling, as NMR sees it, is C_Q = eQV_zz/h, where V_zz is the largest principal value in size of the electric field gradient at the nucleus, with the atoms at rest and no spin. η is that tensor's asymmetry, from 0 to 1, and near 1 the sign of C_Q means little. Q is 2.85783 for ²H, −25.58 for ¹⁷O, 772 for ¹¹⁵In, 107 for ⁷¹Ga and 122 for ⁶⁷Zn, in mb (Pyykkö, Mol. Phys. 116, 1328, 2018), the last good to 8%. The cores are frozen, so their polarisation is left out. The atoms described are any H, any hydroxyl's O, the nearest metal to any H on metal and, where electrons are trapped, the nearby metal or pair of metals whose spheres gain most s electrons in r²SCAN. Beside an H, those must also match the metals that hold the electrons in our DFT code. If that leaves no O or no metal, the most changed one is added, which is that within 4 Å whose 1s level the defect moves most, up or down. In, Ga and Zn count as bonded to O within 2.65, 2.35 and 2.5 Å, and to H within 2.45, 2.2 and 2.25, and H to O within 1.3. Against PySCF's r²SCAN with all electrons in 11 small molecules, the gradients at In, Ga and Zn were on average 10 to 12% too small with the usual potentials, and 2 to 4% with semicore ones, which free the next s and p shells. With either they were about 4% too small at O, and 3% too large at H. In four cells of amorphous InGaZnO₄, semicore potentials raised In's by 10%, Ga's by 9% and Zn's by 4%. No value here is corrected for that. In five defects' cells with the usual potentials, a cutoff of 600 eV or four k-points moved an element's in r²SCAN by under 1% on average. No larger cell was tried, and no second code has repeated a film. Against seven measured couplings of Zn, Ga and O in crystalline oxides and hydroxides, r²SCAN's median miss was 20%, which misses our bar of 15%, LAK's 20% and HSE06's 18%. r²SCAN's were 20 to 26% too small at three Ga, 43% at the one Zn, and up to 17% too large at three O. With semicore potentials, which we tried afterwards, its median miss was 18%. We found none at In or H, or in a film. Sites with no such form, which can be most of them, give no value. Two sites that lead to one form count once, and a quantity is over those that have it in all its methods. The methods share their atoms, so they can agree on a difference that is only the sample's scatter."], "members": [{"member": "In:Ga:Zn = 5:0:1, cooled at 30 K/ps", "note": "Over 7 values, with a standard error of about 0.43. In 1, the form leaves a lasting rearrangement of the film.", "r²SCAN": 5.24, "LAK": 5.56, "HSE06": 5.23}, {"member": "In:Ga:Zn = 4:1:1, cooled at 10 K/ps", "note": "Over 7 values, with a standard error of about 0.37. In 1, the form leaves a lasting rearrangement of the film. In 1, the form relaxes to another structure in HSE06.", "r²SCAN": 5.28, "LAK": 5.51, "HSE06": 5.29}, {"member": "In:Ga:Zn = 3:2:1, cooled at 10 K/ps", "note": "Over 8 values, with a standard error of about 0.48.", "r²SCAN": 5.45, "LAK": 5.57, "HSE06": 5.52}, {"member": "In:Ga:Zn = 2:3:1, cooled at 10 K/ps", "note": "Over 8 values, with a standard error of about 0.27. In 1, the form leaves a lasting rearrangement of the film.", "r²SCAN": 5.97, "LAK": 6.16, "HSE06": 6.0}, {"member": "In:Ga:Zn = 1:4:1, cooled at 10 K/ps", "note": "Over 9 values, with a standard error of about 0.35. In 1, the form lies over another that a wider search found at its site. In 1, the form leaves a lasting rearrangement of the film. In 1, the form relaxes to another structure in HSE06.", "r²SCAN": 5.34, "LAK": 5.44, "HSE06": 5.42}, {"member": "In:Ga:Zn = 0:5:1, cooled at 10 K/ps", "note": "Over 8 values, with a standard error of about 0.49.", "r²SCAN": 6.2, "LAK": 6.09, "HSE06": 6.32}], "agreement": {"margin": 0.69, "all methods": {"on_each_member's_sign": {"agree": 6, "disagree": 0}, "on_each_pair's_order": {"agree": 0, "disagree": 0, "too_close_to_tell": 15}}, "LAK against r²SCAN": {"on_each_member's_sign": {"agree": 6, "disagree": 0}, "on_each_pair's_order": {"agree": 0, "disagree": 0, "too_close_to_tell": 15}, "mean_difference": 0.142, "mean_absolute_difference_as_percent_of_the_mean_size": 3.2, "mean_absolute_difference_in_changes_between_members_as_percent_of_their_mean_size": null}, "HSE06 against r²SCAN": {"on_each_member's_sign": {"agree": 6, "disagree": 0}, "on_each_pair's_order": {"agree": 5, "disagree": 0, "too_close_to_tell": 10}, "mean_difference": 0.05, "mean_absolute_difference_as_percent_of_the_mean_size": 1.0, "mean_absolute_difference_in_changes_between_members_as_percent_of_their_mean_size": null}}}, {"quantity": "the mean over a film of the size of ¹⁷O's C_Q at the most changed O within 4 Å at charge 0, in MHz", "methods_and_checks": ["Plane-wave PAW DFT in VASP 6.6.1, with the potentials In_d, Ga_d_GW, Zn, O and H, at 450 eV, in a periodic amorphous cell of about 72 metal atoms, made self-consistent at the one k-point (¼, ¼, ¼). Each run begins with a rough one in PBEsol, which in a charged cell gives a BRMIX warning, as it starts from neutral atoms. Every run is a single point at a structure that r²SCAN relaxed in our DFT code, in a cell that a learned potential had quenched. A defect's structure is a minimum from a search about one site. It needn't be the lowest there, nor its charge the stable one. The cell has one defect for about 100 O, and a uniform background cancels any charge. Its O are matched to the perfect film's by the least movement, which also names any vacant site, and a distance from the defect is from the nearest of that site and its H. r²SCAN and LAK are meta-GGAs, and HSE06 is a screened hybrid. A quadrupole coupling, as NMR sees it, is C_Q = eQV_zz/h, where V_zz is the largest principal value in size of the electric field gradient at the nucleus, with the atoms at rest and no spin. η is that tensor's asymmetry, from 0 to 1, and near 1 the sign of C_Q means little. Q is 2.85783 for ²H, −25.58 for ¹⁷O, 772 for ¹¹⁵In, 107 for ⁷¹Ga and 122 for ⁶⁷Zn, in mb (Pyykkö, Mol. Phys. 116, 1328, 2018), the last good to 8%. The cores are frozen, so their polarisation is left out. The atoms described are any H, any hydroxyl's O, the nearest metal to any H on metal and, where electrons are trapped, the nearby metal or pair of metals whose spheres gain most s electrons in r²SCAN. Beside an H, those must also match the metals that hold the electrons in our DFT code. If that leaves no O or no metal, the most changed one is added, which is that within 4 Å whose 1s level the defect moves most, up or down. In, Ga and Zn count as bonded to O within 2.65, 2.35 and 2.5 Å, and to H within 2.45, 2.2 and 2.25, and H to O within 1.3. Against PySCF's r²SCAN with all electrons in 11 small molecules, the gradients at In, Ga and Zn were on average 10 to 12% too small with the usual potentials, and 2 to 4% with semicore ones, which free the next s and p shells. With either they were about 4% too small at O, and 3% too large at H. In four cells of amorphous InGaZnO₄, semicore potentials raised In's by 10%, Ga's by 9% and Zn's by 4%. No value here is corrected for that. In five defects' cells with the usual potentials, a cutoff of 600 eV or four k-points moved an element's in r²SCAN by under 1% on average. No larger cell was tried, and no second code has repeated a film. Against seven measured couplings of Zn, Ga and O in crystalline oxides and hydroxides, r²SCAN's median miss was 20%, which misses our bar of 15%, LAK's 20% and HSE06's 18%. r²SCAN's were 20 to 26% too small at three Ga, 43% at the one Zn, and up to 17% too large at three O. With semicore potentials, which we tried afterwards, its median miss was 18%. We found none at In or H, or in a film. Sites with no such form, which can be most of them, give no value. Two sites that lead to one form count once, and a quantity is over those that have it in all its methods. The methods share their atoms, so they can agree on a difference that is only the sample's scatter."], "members": [{"member": "In:Ga:Zn = 5:0:1, cooled at 30 K/ps", "note": "Over 8 values, with a standard error of about 0.35. In 1, the form relaxes to another structure in HSE06. In 2, the form leaves a lasting rearrangement of the film.", "r²SCAN": 3.06, "LAK": 2.86, "HSE06": 3.24}, {"member": "In:Ga:Zn = 4:1:1, cooled at 10 K/ps", "note": "Over 7 values, with a standard error of about 0.43. In 2, the form leaves a lasting rearrangement of the film.", "r²SCAN": 3.82, "LAK": 3.51, "HSE06": 4.02}, {"member": "In:Ga:Zn = 3:2:1, cooled at 10 K/ps", "note": "Over 8 values, with a standard error of about 0.51. In 2, the form leaves a lasting rearrangement of the film.", "r²SCAN": 3.0, "LAK": 2.84, "HSE06": 3.16}, {"member": "In:Ga:Zn = 2:3:1, cooled at 10 K/ps", "note": "Over 8 values, with a standard error of about 0.48. In 1, the form leaves a lasting rearrangement of the film.", "r²SCAN": 4.01, "LAK": 3.72, "HSE06": 4.19}, {"member": "In:Ga:Zn = 1:4:1, cooled at 10 K/ps", "note": "Over 8 values, with a standard error of about 0.56. In 3, the form leaves a lasting rearrangement of the film.", "r²SCAN": 3.43, "LAK": 3.25, "HSE06": 3.56}, {"member": "In:Ga:Zn = 0:5:1, cooled at 10 K/ps", "note": "Over 8 values, with a standard error of about 0.31. In 1, the form leaves a lasting rearrangement of the film.", "r²SCAN": 5.5, "LAK": 5.17, "HSE06": 5.67}], "agreement": {"margin": 0.79, "all methods": {"on_each_member's_sign": {"agree": 6, "disagree": 0}, "on_each_pair's_order": {"agree": 7, "disagree": 0, "too_close_to_tell": 8}}, "LAK against r²SCAN": {"on_each_member's_sign": {"agree": 6, "disagree": 0}, "on_each_pair's_order": {"agree": 7, "disagree": 0, "too_close_to_tell": 8}, "mean_difference": -0.245, "mean_absolute_difference_as_percent_of_the_mean_size": 6.4, "mean_absolute_difference_in_changes_between_members_as_percent_of_their_mean_size": 8.4}, "HSE06 against r²SCAN": {"on_each_member's_sign": {"agree": 6, "disagree": 0}, "on_each_pair's_order": {"agree": 8, "disagree": 0, "too_close_to_tell": 7}, "mean_difference": 0.17, "mean_absolute_difference_as_percent_of_the_mean_size": 4.5, "mean_absolute_difference_in_changes_between_members_as_percent_of_their_mean_size": 2.7}}}, {"quantity": "the mean over a film of the size of ⁷¹Ga's C_Q at the nearest metal to an H on metal at charge +2, in MHz", "methods_and_checks": ["Plane-wave PAW DFT in VASP 6.6.1, with the potentials In_d, Ga_d_GW, Zn, O and H, at 450 eV, in a periodic amorphous cell of about 72 metal atoms, made self-consistent at the one k-point (¼, ¼, ¼). Each run begins with a rough one in PBEsol, which in a charged cell gives a BRMIX warning, as it starts from neutral atoms. Every run is a single point at a structure that r²SCAN relaxed in our DFT code, in a cell that a learned potential had quenched. A defect's structure is a minimum from a search about one site. It needn't be the lowest there, nor its charge the stable one. The cell has one defect for about 100 O, and a uniform background cancels any charge. Its O are matched to the perfect film's by the least movement, which also names any vacant site, and a distance from the defect is from the nearest of that site and its H. r²SCAN and LAK are meta-GGAs, and HSE06 is a screened hybrid. A quadrupole coupling, as NMR sees it, is C_Q = eQV_zz/h, where V_zz is the largest principal value in size of the electric field gradient at the nucleus, with the atoms at rest and no spin. η is that tensor's asymmetry, from 0 to 1, and near 1 the sign of C_Q means little. Q is 2.85783 for ²H, −25.58 for ¹⁷O, 772 for ¹¹⁵In, 107 for ⁷¹Ga and 122 for ⁶⁷Zn, in mb (Pyykkö, Mol. Phys. 116, 1328, 2018), the last good to 8%. The cores are frozen, so their polarisation is left out. The atoms described are any H, any hydroxyl's O, the nearest metal to any H on metal and, where electrons are trapped, the nearby metal or pair of metals whose spheres gain most s electrons in r²SCAN. Beside an H, those must also match the metals that hold the electrons in our DFT code. If that leaves no O or no metal, the most changed one is added, which is that within 4 Å whose 1s level the defect moves most, up or down. In, Ga and Zn count as bonded to O within 2.65, 2.35 and 2.5 Å, and to H within 2.45, 2.2 and 2.25, and H to O within 1.3. Against PySCF's r²SCAN with all electrons in 11 small molecules, the gradients at In, Ga and Zn were on average 10 to 12% too small with the usual potentials, and 2 to 4% with semicore ones, which free the next s and p shells. With either they were about 4% too small at O, and 3% too large at H. In four cells of amorphous InGaZnO₄, semicore potentials raised In's by 10%, Ga's by 9% and Zn's by 4%. No value here is corrected for that. In five defects' cells with the usual potentials, a cutoff of 600 eV or four k-points moved an element's in r²SCAN by under 1% on average. No larger cell was tried, and no second code has repeated a film. Against seven measured couplings of Zn, Ga and O in crystalline oxides and hydroxides, r²SCAN's median miss was 20%, which misses our bar of 15%, LAK's 20% and HSE06's 18%. r²SCAN's were 20 to 26% too small at three Ga, 43% at the one Zn, and up to 17% too large at three O. With semicore potentials, which we tried afterwards, its median miss was 18%. We found none at In or H, or in a film. Sites with no such form, which can be most of them, give no value. Two sites that lead to one form count once, and a quantity is over those that have it in all its methods. The methods share their atoms, so they can agree on a difference that is only the sample's scatter."], "members": [{"member": "In:Ga:Zn = 3:2:1, cooled at 10 K/ps", "note": "Over 4 values, with a standard error of about 3.8.", "r²SCAN": 22.0, "LAK": 22.0, "HSE06": 22.7}, {"member": "In:Ga:Zn = 2:3:1, cooled at 10 K/ps", "note": "Over 8 values, with a standard error of about 2.6. In 1, the form leaves a lasting rearrangement of the film.", "r²SCAN": 17.2, "LAK": 17.2, "HSE06": 17.9}, {"member": "In:Ga:Zn = 1:4:1, cooled at 10 K/ps", "note": "Over 7 values, with a standard error of about 1.2. In 1, the form lies over another that a wider search found at its site. In 1, the form leaves a lasting rearrangement of the film.", "r²SCAN": 20.3, "LAK": 20.3, "HSE06": 21.0}, {"member": "In:Ga:Zn = 0:5:1, cooled at 10 K/ps", "note": "Over 8 values, with a standard error of about 2.6.", "r²SCAN": 19.9, "LAK": 19.9, "HSE06": 20.6}], "agreement": {"margin": 5.4, "all methods": {"on_each_member's_sign": {"agree": 4, "disagree": 0}, "on_each_pair's_order": {"agree": 0, "disagree": 0, "too_close_to_tell": 6}}, "LAK against r²SCAN": {"on_each_member's_sign": {"agree": 4, "disagree": 0}, "on_each_pair's_order": {"agree": 0, "disagree": 0, "too_close_to_tell": 6}, "mean_difference": 0.0, "mean_absolute_difference_as_percent_of_the_mean_size": 0.0, "mean_absolute_difference_in_changes_between_members_as_percent_of_their_mean_size": null}, "HSE06 against r²SCAN": {"on_each_member's_sign": {"agree": 4, "disagree": 0}, "on_each_pair's_order": {"agree": 0, "disagree": 0, "too_close_to_tell": 6}, "mean_difference": 0.7, "mean_absolute_difference_as_percent_of_the_mean_size": 3.5, "mean_absolute_difference_in_changes_between_members_as_percent_of_their_mean_size": null}}}, {"quantity": "the mean over a film of the size of ⁷¹Ga's C_Q at the nearest metal to an H on metal at charge 0, in MHz", "methods_and_checks": ["Plane-wave PAW DFT in VASP 6.6.1, with the potentials In_d, Ga_d_GW, Zn, O and H, at 450 eV, in a periodic amorphous cell of about 72 metal atoms, made self-consistent at the one k-point (¼, ¼, ¼). Each run begins with a rough one in PBEsol, which in a charged cell gives a BRMIX warning, as it starts from neutral atoms. Every run is a single point at a structure that r²SCAN relaxed in our DFT code, in a cell that a learned potential had quenched. A defect's structure is a minimum from a search about one site. It needn't be the lowest there, nor its charge the stable one. The cell has one defect for about 100 O, and a uniform background cancels any charge. Its O are matched to the perfect film's by the least movement, which also names any vacant site, and a distance from the defect is from the nearest of that site and its H. r²SCAN and LAK are meta-GGAs, and HSE06 is a screened hybrid. A quadrupole coupling, as NMR sees it, is C_Q = eQV_zz/h, where V_zz is the largest principal value in size of the electric field gradient at the nucleus, with the atoms at rest and no spin. η is that tensor's asymmetry, from 0 to 1, and near 1 the sign of C_Q means little. Q is 2.85783 for ²H, −25.58 for ¹⁷O, 772 for ¹¹⁵In, 107 for ⁷¹Ga and 122 for ⁶⁷Zn, in mb (Pyykkö, Mol. Phys. 116, 1328, 2018), the last good to 8%. The cores are frozen, so their polarisation is left out. The atoms described are any H, any hydroxyl's O, the nearest metal to any H on metal and, where electrons are trapped, the nearby metal or pair of metals whose spheres gain most s electrons in r²SCAN. Beside an H, those must also match the metals that hold the electrons in our DFT code. If that leaves no O or no metal, the most changed one is added, which is that within 4 Å whose 1s level the defect moves most, up or down. In, Ga and Zn count as bonded to O within 2.65, 2.35 and 2.5 Å, and to H within 2.45, 2.2 and 2.25, and H to O within 1.3. Against PySCF's r²SCAN with all electrons in 11 small molecules, the gradients at In, Ga and Zn were on average 10 to 12% too small with the usual potentials, and 2 to 4% with semicore ones, which free the next s and p shells. With either they were about 4% too small at O, and 3% too large at H. In four cells of amorphous InGaZnO₄, semicore potentials raised In's by 10%, Ga's by 9% and Zn's by 4%. No value here is corrected for that. In five defects' cells with the usual potentials, a cutoff of 600 eV or four k-points moved an element's in r²SCAN by under 1% on average. No larger cell was tried, and no second code has repeated a film. Against seven measured couplings of Zn, Ga and O in crystalline oxides and hydroxides, r²SCAN's median miss was 20%, which misses our bar of 15%, LAK's 20% and HSE06's 18%. r²SCAN's were 20 to 26% too small at three Ga, 43% at the one Zn, and up to 17% too large at three O. With semicore potentials, which we tried afterwards, its median miss was 18%. We found none at In or H, or in a film. Sites with no such form, which can be most of them, give no value. Two sites that lead to one form count once, and a quantity is over those that have it in all its methods. The methods share their atoms, so they can agree on a difference that is only the sample's scatter."], "members": [{"member": "In:Ga:Zn = 3:2:1, cooled at 10 K/ps", "note": "Over 9 values, with a standard error of about 3.6. In 4, the form leaves a lasting rearrangement of the film.", "r²SCAN": 16.5, "LAK": 16.5, "HSE06": 16.9}, {"member": "In:Ga:Zn = 2:3:1, cooled at 10 K/ps", "note": "Over 9 values, with a standard error of about 2.3. In 1, the form leaves a lasting rearrangement of the film.", "r²SCAN": 18.7, "LAK": 18.7, "HSE06": 19.2}, {"member": "In:Ga:Zn = 1:4:1, cooled at 10 K/ps", "note": "Over 11 values, with a standard error of about 1.3. In 4, the form leaves a lasting rearrangement of the film.", "r²SCAN": 22.9, "LAK": 22.9, "HSE06": 23.5}, {"member": "In:Ga:Zn = 0:5:1, cooled at 10 K/ps", "note": "Over 16 values, with a standard error of about 1.5. In 2, the form leaves a lasting rearrangement of the film.", "r²SCAN": 19.6, "LAK": 19.7, "HSE06": 20.2}], "agreement": {"margin": 5.1, "all methods": {"on_each_member's_sign": {"agree": 4, "disagree": 0}, "on_each_pair's_order": {"agree": 1, "disagree": 0, "too_close_to_tell": 5}}, "LAK against r²SCAN": {"on_each_member's_sign": {"agree": 4, "disagree": 0}, "on_each_pair's_order": {"agree": 1, "disagree": 0, "too_close_to_tell": 5}, "mean_difference": 0.025, "mean_absolute_difference_as_percent_of_the_mean_size": 0.1, "mean_absolute_difference_in_changes_between_members_as_percent_of_their_mean_size": null}, "HSE06 against r²SCAN": {"on_each_member's_sign": {"agree": 4, "disagree": 0}, "on_each_pair's_order": {"agree": 1, "disagree": 0, "too_close_to_tell": 5}, "mean_difference": 0.525, "mean_absolute_difference_as_percent_of_the_mean_size": 2.7, "mean_absolute_difference_in_changes_between_members_as_percent_of_their_mean_size": null}}}]}